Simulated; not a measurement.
{"formula": "SrHg4F10", "space_group": "I4/m", "property": "spin–orbit splittings at the band edges", "method": {"name": "r²SCAN with spin–orbit coupling", "program": "dft", "known_error": "In our tests on 11 semiconductors with no atom heavier than tellurium, r²SCAN's split-off energies were typically 5% under the measured ones (in Carrier and Wei, arXiv:cond-mat/0403409), while its gaps are usually too narrow, and its spin splittings have had only one test against measurement (Sakano et al., arXiv:1205.3005)."}, "notes": ["The bands, and so the gap, were made self-consistent with spin–orbit coupling, with no atom moved.", "The crystal has an inversion, which with time reversal keeps every level twofold, so no band's spins are split.", "The remaining notes are on the crystal's structure and ground state.", "The gap of a halide in r²SCAN is typically 25 to 35% too narrow, by our tests.", "With spin–orbit coupling a gap in r²SCAN is usually too narrow, so it needn't be nearer the real one than the gap without."], "structure": {"cell": {"a": 8.848, "c": 5.599}, "sites": [["Sr", "2a", 0, 0, 0], ["Hg", "8h", 0.198, 0.4006, 0], ["F", "4d", 0, 0.5, 0.25], ["F", "16i", 0.1012, 0.2043, 0.2548]], "relaxed_in": "r²SCAN", "starting_structure": "a guess, made by putting other elements into another crystal's structure, and relaxing or resizing it with learned potentials"}, "values": {"r²SCAN_gap_without_the_coupling_eV": 2.14, "r²SCAN_gap_with_the_coupling_eV": 1.81, "valence_top_at": "Γ", "conduction_bottom_at": "Γ", "valence_spin_splitting_meV": 0, "valence_spin_splitting_coefficient_α_eV_Å": 0, "conduction_spin_splitting_meV": 0, "conduction_spin_splitting_coefficient_α_eV_Å": 0}, "ground_state": {"method": "r²SCAN", "program": "dft", "energy_above_hull_meV_per_atom": 5, "magnetic_order": "none"}, "notes_on_the_results": {"notes": ["Without the coupling, the valence edge at Γ has three levels within 12 meV. With it, the second pair of levels there lies 242 meV lower than the first, and the third 291 meV lower. The closest fit to one threefold level has a split-off energy of 266 meV, with the reverse of the coupling's sign in p orbitals. That doesn't count as a value, since without the coupling another level lies only 62 meV beyond them, and may be among those pairs.", "Without the coupling, the conduction edge isn't a threefold level that lies clear of the other bands, so it gets no split-off energy."]}, "run_times": {"this_property": ["r²SCAN+SOC single point with band energies (15 atoms, 45 k-points, with a search for the band edges over many further k-points): 11 s on 16 vCPUs (AMD EPYC)."]}}